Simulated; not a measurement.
{"formula": "Zr2CoPdCu2In2", "space_group": "P-4m2", "property": "Bader charges", "method": {"name": "r²SCAN, with Bader's analysis of the density", "program": "our DFT code", "known_error": "In our tests on over 100 crystals, our DFT code's and VASP's mean charges of an element differed by 0.01 e in the median, and by about 0.3 e at most, in perchlorates, where our DFT code's match a calculation with all the electrons."}, "notes": ["Sites are numbered by element in the order of the structure's list, and are given only where an element's atoms differ by 0.05 e or more.", "A Bader charge is not an oxidation state: in a salt it's usually smaller, and in an alloy it also counts how the atoms share the space.", "Our own script averages the atoms' charges, and gives any maximum of the density on a bond between two like atoms of a non-metal or metalloid to those atoms.", "Electrons between the atoms, as in an electride, count as an atom's unless the density has a maximum there.", "The remaining notes are on the crystal's structure and ground state.", "r²SCAN puts the magnetic metals Cr, Fe and Co too low in energy beside many of their compounds, so one that has been made can seem unstable, most of all where that element is among its competing phases.", "r²SCAN can give a metal moments that are too large, or that the real one lacks, and can choose the wrong order."], "structure": {"cell": {"a": 4.533, "c": 6.467}, "sites": [["Zr", "2g", 0, 0.5, 0.2425], ["Co", "1a", 0, 0, 0], ["Pd", "1c", 0.5, 0.5, 0.5], ["Cu", "1b", 0.5, 0.5, 0], ["Cu", "1d", 0, 0, 0.5], ["In", "2g", 0, 0.5, 0.7559]], "relaxed_in": "r²SCAN", "starting_structure": "a calculated one from the Open Quantum Materials Database"}, "values": {"mean_charges_e": {"Zr": 1.5, "Co": -0.71, "Pd": -1.14, "Cu": -0.58, "In": 0.01}, "charges_of_unlike_sites_e": {"Cu1": -0.62, "Cu2": -0.54}, "mean_basin_volumes_Å3": {"Zr": 14.2, "Co": 16.3, "Pd": 20.1, "Cu": 15.5, "In": 18.5}}, "ground_state": {"method": "r²SCAN", "program": "our DFT code", "energy_above_hull_meV_per_atom": 9, "magnetic_order": "antiferromagnetic"}, "run_times": {"this_property": ["Our DFT code, r²SCAN single point with Bader charges (16 atoms, 336 k-points, spin-polarised): 68 s on 16 vCPUs (AMD EPYC)."]}}